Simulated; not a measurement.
{"formula": "Sr6Sc2Al4O15", "space_group": "C2", "property": "point defect", "of": {"defect": "Sc on Al's site", "site": ["Al", "4c", 0.1923, 0.0352, 0.7552]}, "method": {"name": "r²SCAN supercell at one k-point, searched from several starting structures in PBEsol, relaxed in VASP, given its energies by single points in our DFT code, corrected for its size, and set against HSE06's band edges", "program": "VASP 6.6.1 for the supercells' structures, with our DFT code for their energies, our DFT code for the band edges and the permittivity, and pydefect 0.10.1 for the correction", "known_error": "This sort of defect wasn't checked systematically, but donors' levels deeper than 0.1 eV were 0.4 eV from measured ones on average, and anion vacancies' 0.6 eV; formation energies were 0.5 eV off for Schottky and Frenkel pairs, nearly all in halides, and a like calculation of neutral oxygen vacancies was 0.8 eV off. All those tests but the oxygen vacancies' had VASP's energies for the supercells, and not our DFT code's. The cells weren't relaxed again in our DFT code, which would usually change the energies only slightly."}, "notes": ["Where Sc has a partly filled d or f shell, its levels are less sure, since r²SCAN misplaces such a shell.", "The remaining notes are on the crystal's structure and ground state.", "The gap in r²SCAN is typically 20 to 30% too narrow, by our tests."], "caution": "Some of these results are doubtful; see the notes after them.", "structure": {"cell": {"a": 17.215, "b": 5.626, "c": 7.559, "beta": 91.33}, "sites": [["Sr", "2a", 0, 0, 0], ["Sr", "2b", 0, 0.9401, 0.5], ["Sr", "4c", 0.1621, 0.5464, 0.9722], ["Sr", "4c", 0.1736, 0.5268, 0.4983], ["Sc", "4c", 0.1583, 0.0263, 0.2489], ["Al", "4c", 0.0153, 0.5007, 0.2283], ["Al", "4c", 0.1923, 0.0352, 0.7552], ["O", "2a", 0, 0.4846, 0], ["O", "4c", 0.0549, 0.2225, 0.2779], ["O", "4c", 0.0707, 0.6064, 0.6894], ["O", "4c", 0.0874, 0.7222, 0.2537], ["O", "4c", 0.1401, 0.03, 0.9535], ["O", "4c", 0.1616, 0.0296, 0.5303], ["O", "4c", 0.2383, 0.3012, 0.2278], ["O", "4c", 0.2472, 0.3006, 0.7664]], "relaxed_in": "r²SCAN", "starting_structure": "a guess, made by putting other elements into another crystal's structure, and relaxing or resizing it with learned potentials"}, "values": {"host_band_gap_eV": 5.78, "stable_charges": [0, -2], "further_charges_may_be_stable": true, "transition_levels": [{"charges": "0/-2", "above_valence_band_eV": 5.2, "below_conduction_band_eV": 0.57}], "formation_energy_with_fermi_level_at_valence_band_top_eV": {"0": 0.91, "-1": 6.22, "-2": 11.32}, "formation_energy_with_fermi_level_in_mid_gap_eV": 0.91, "growth_for_these_energies": {"favours_the_defect": "most", "chemical_potentials_from_elements_at_0_K_eV": {"Sc": -8.31, "Al": -7.13}, "in_equilibrium_with": ["solid Sr₂ScAlO₅ (structure by analogy)"]}, "opposite_growth": {"chemical_potentials_from_elements_at_0_K_eV": {"Sc": null, "Al": null}, "in_equilibrium_with": null, "adds_to_formation_energy_eV": null}}, "ground_state": {"method": "r²SCAN", "program": "our DFT code", "energy_above_hull_meV_per_atom": 0, "magnetic_order": "none"}, "notes_on_the_results": {"notes": ["Charges from +2 to −2 were calculated, in a supercell of 108 atoms whose images lie 11.7 Å apart. There, at one mean-value k-point, away from Γ, VASP relaxed 20 defect structures with PBEsol, and then, with r²SCAN, the best at each charge that the defect held. A relaxation stops, often at its first step in the second functional, once it is predicted to gain under 4 meV more in the first or 8 meV in the second, and that gain is counted. One that runs out of steps may have up to 50 meV left. The size correction (after Kumagai and Oba) uses a static permittivity of 13.2 to 18.2 by axis. Of two sites it is on the one that is lowest at a charge of 0, by 0.08 eV in PBEsol. Its other charges were started only there, and on another site its levels may differ.", "Aligned by the mean electrostatic potential, HSE06's valence-band top lies 0.77 eV below r²SCAN's, and its conduction-band bottom 0.20 eV above r²SCAN's, whose gap is 4.81 eV with the supercell's settings. Unless it is said below, a deep level stays put while those edges move, so its depth changes by that edge's shift.", "The formation energies and levels are from single points in our DFT code with r²SCAN, at the same k-point, on the structures that VASP relaxed: the perfect cell's and the defect's at charges of +2, 0, −1 and −2, and also as the trapped hole distorts it. The elements' energies are our DFT code's too, as the chemical potentials are. The structures, the spins, the orbitals that decide which states count and the relaxation that follows a capture are VASP's. So are r²SCAN's own gap and band edges above, and the energy by which the perfect crystal traps a carrier, which therefore compares only roughly with the energies here.", "The charges' crossing (+2/0) lies 0.63 eV above the valence-band top. The level (0/−2) takes more than one electron at once (negative U), and there the charge −1 lies 0.10 eV higher.", "At a charge of 0, it has 4 O at 1.96 to 2.00 Å, where Al had 4 O at 1.77 Å, and lies 0.3 Å off the site. At a charge of +2, it has 5 O at 1.90 to 2.13 Å, where Al had 4 O at 1.77 Å, and lies 0.7 Å off the site, and one O atom has moved 1.2 Å off its site, and two O have formed a bond of 1.51 Å. At a charge of −2, it has 5 O at 1.99 to 2.10 Å, where Al had 4 O at 1.77 Å, and lies 0.4 Å off the site, and one O atom has moved 1.0 Å towards the defect's site. At a charge of +1 the defect has the localised hole. It is shared by two O, which close from 2.90 to 2.45 Å and hold 49% and 34% of its orbital.", "The following capture's numbers are only for information, and aren't settled, since the energy of one of its two charges isn't. At a charge of +1 the defect can capture an electron from the conduction-band bottom, which frees 4.92 eV. The atoms then move, by 3.9 amu^½ Å in mass-weighted distance, and give 1.44 eV to phonons, so the emission peaks at 3.49 eV. Of that relaxation, 0.39 eV is the correction for the cell's size, mostly for the ions' polarisation beyond it. The motion and its forces are only those within the cell. By the forces that set off that motion, the phonons' mean energy is 54 meV, and so the Huang–Rhys factor is 26. That makes the band 0.66 eV wide at half its height in the cold, and 0.74 eV at 300 K. The two states' parabolas cross 2.1 eV up, which is the classical barrier to capture without light. Any error in HSE06's gap passes into these energies.", "A hole traps itself beside it by 0.86 eV, and in the perfect crystal by 0.85 eV, both by VASP, so the defect hardly binds it, and the energy and levels at a charge of +1 aren't counted. Whether a charge more positive than 0 is stable isn't known, since that turns on an energy that this method can't give.", "These numbers aren't settled, and are only for information. With the Fermi level at the valence-band top, the formation energy came out at −0.35 eV at a charge of +2 and 0.06 eV at +1. A localised carrier's energy is from an orbital of the distorted cell without it, and moves with its band edge from r²SCAN to HSE06. Counted from the valence-band top, the runs put the level (+2/+1) at 0.41 eV and the level (+1/0) at 0.85 eV.", "O₂ is taken as no richer than at 1000 K and 1 bar, and all else is at 0 K. With the Fermi level less than 0.12 eV below the conduction-band bottom its energy is below zero, so it would form until it had pushed the Fermi level back.", "By this method, the last electron at a charge of −2 is bound hardly more deeply, if at all, than one that traps itself in the perfect crystal, which gains perhaps 0.50 eV with its self-interaction avoided. So it may belong or pass to the host, and that charge may not be stable. An electron that might trap itself beside it wasn't sought. This Sc has no valence electron left to give once the defect's charge is 0, so at +2 the further holes are on the host's atoms. Only the nearest neighbours are listed, so longer bonds may be left out. HSE06 often makes so wide a gap too narrow, by a few tenths of an eV or, in the widest, by over 2 eV, so levels may lie further from one edge or both than is given, and one just inside the true gap may be missed. The edges' error also passes into the formation energies of charged states, and of those with a shallow or localised carrier.", "A further or more stable competing phase may rule out the chemical potentials that this study found for the opposite growth, so those potentials aren't given."]}, "run_times": {"this_property": ["Our DFT code, r²SCAN single point (27 atoms, 24 k-points): 25 s on 4 vCPUs (Intel Xeon).", "Our DFT code, HSE06 single point with band energies (27 atoms, 15 k-points, bands at 2 k-points): 97 s on 16 vCPUs (Intel Xeon).", "Our DFT code, r²SCAN single point with band energies (27 atoms, 50 k-points, bands at 4 k-points): 13 s on 16 vCPUs (Intel Xeon).", "Our DFT code, r²SCAN DFPT Γ-point phonons, permittivity and Born charges with their ground state (27 atoms, 24 k-points, further k-points of its own for the field's response): 82 s on 16 vCPUs (Intel Xeon).", "pydefect, finite-size charge corrections, 25 runs: 2 to 7 s each on 4 vCPUs, summing to 75 s.", "Our DFT code, r²SCAN single point, 6 runs (108 atoms, 1 k-point): from 45 s to 93 s (spin-polarised, charged cell) on 4 vCPUs (Intel Xeon), summing to 5.8 min.", "Our DFT code, r²SCAN single point with band energies (27 atoms, 50 k-points, bands at 14 k-points): 49 s on 4 vCPUs (Intel Xeon).", "Its runs, timed or not, include those on the perfect crystal, and any on an element, but not those behind its hull of competing phases."]}}